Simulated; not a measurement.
{"formula": "Ca10V3O12(PO4)3F2", "space_group": "P-6", "property": "electric field gradients and quadrupole couplings", "method": {"name": "r²SCAN", "program": "dft", "known_error": "In our tests on 74 crystals, 83 quadrupole couplings of various elements lay typically 10% from the measured ones, and within 25% four times in five, though small ones can be far off."}, "notes": ["The gradients are for atoms at rest. Vzz is the tensor's principal value of largest size. A coupling is the size of eQVzz/h, for the isotope's tabulated quadrupole moment Q (Stone, IAEA, INDC(NDS)-0833, 2021). A site's number counts its element's sites in the structure's order.", "The remaining notes are on the crystal's structure and ground state.", "In our tests on thirteen oxides of pentavalent V, the gap in r²SCAN was from 13% narrower than the measured one to 30% wider, and more often wider."], "caution": "Some of these results are doubtful; see the notes after them.", "structure": {"cell": {"a": 9.568, "c": 6.893}, "sites": [["Ca", "2g", 0, 0, 0.2507], ["Ca", "2h", "1/3", "2/3", 0.255], ["Ca", "3j", 0.4183, 0.0902, 0], ["Ca", "3k", 0.4203, 0.3217, 0.5], ["V", "3j", 0.0618, 0.6993, 0], ["P", "3k", 0.043, 0.3036, 0.5], ["O", "3j", 0.1826, 0.1577, 0], ["O", "3j", 0.1955, 0.4649, 0], ["O", "3k", 0.0731, 0.8657, 0.5], ["O", "3k", 0.1633, 0.4853, 0.5], ["O", "6l", -0.0023, 0.5746, 0.1947], ["O", "6l", 0.3185, 0.0682, 0.3204], ["F", "1e", "2/3", "1/3", 0], ["F", "1f", "2/3", "1/3", 0.5]], "relaxed_in": "r²SCAN", "starting_structure": "a calculated one from the Materials Project"}, "values": {"sites": {"Ca1": {"Vzz_1e21_V_per_m2": -3.01, "asymmetry": 0.0, "isotope": "43Ca", "quadrupole_coupling_size_MHz": 2.97, "highest_NQR_line_MHz": 0.636}, "Ca2": {"Vzz_1e21_V_per_m2": -2.88, "asymmetry": 0.0, "isotope": "43Ca", "quadrupole_coupling_size_MHz": 2.84, "highest_NQR_line_MHz": 0.61}, "Ca3": {"Vzz_1e21_V_per_m2": -2.01, "asymmetry": 0.79, "isotope": "43Ca", "quadrupole_coupling_size_MHz": 1.98, "highest_NQR_line_MHz": 0.396}, "Ca4": {"Vzz_1e21_V_per_m2": -2.42, "asymmetry": 0.88, "isotope": "43Ca", "quadrupole_coupling_size_MHz": 2.39, "highest_NQR_line_MHz": 0.469}, "V": {"Vzz_1e21_V_per_m2": -2.35, "asymmetry": 0.59, "Vzz_axis": "at right angles to c", "isotope": "51V", "quadrupole_coupling_size_MHz": 2.96, "highest_NQR_line_MHz": 0.611}, "P": {"Vzz_1e21_V_per_m2": -0.77, "asymmetry": 0.47}, "O1": {"Vzz_1e21_V_per_m2": -1.22, "asymmetry": 0.79, "isotope": "17O", "quadrupole_coupling_size_MHz": 0.756, "highest_NQR_line_MHz": 0.207}, "O2": {"Vzz_1e21_V_per_m2": 1.56, "asymmetry": 0.1, "isotope": "17O", "quadrupole_coupling_size_MHz": 0.965, "highest_NQR_line_MHz": 0.289}, "O3": {"Vzz_1e21_V_per_m2": 7.67, "asymmetry": 0.0, "isotope": "17O", "quadrupole_coupling_size_MHz": 4.75, "highest_NQR_line_MHz": 1.42}, "O4": {"Vzz_1e21_V_per_m2": 8.09, "asymmetry": 0.02, "isotope": "17O", "quadrupole_coupling_size_MHz": 5.01, "highest_NQR_line_MHz": 1.5}, "O5": {"Vzz_1e21_V_per_m2": -1.44, "asymmetry": 0.43, "isotope": "17O", "quadrupole_coupling_size_MHz": 0.891, "highest_NQR_line_MHz": 0.258}, "O6": {"Vzz_1e21_V_per_m2": 7.9, "asymmetry": 0.17, "isotope": "17O", "quadrupole_coupling_size_MHz": 4.89, "highest_NQR_line_MHz": 1.46}, "F1": {"Vzz_1e21_V_per_m2": -2.29, "asymmetry": 0.0}, "F2": {"Vzz_1e21_V_per_m2": -2.02, "asymmetry": 0.0}}}, "ground_state": {"method": "r²SCAN", "program": "dft", "energy_above_hull_meV_per_atom": 4, "magnetic_order": "none"}, "notes_on_the_results": {"notes": ["By Löwdin's projections, V's d orbitals hold 3.32 electrons, and dxy + dx²−y² − (dxz + dyz)/2 − dz² is −0.02, with z along the axis of Vzz. These counts move charge from anions to cations, so they compare only between sites with like neighbours, and to about 0.03 electron. A positive imbalance makes Vzz more positive, but uneven p orbitals, which aren't counted, often outweigh it.", "Where the asymmetry is near 1, Vzz's sign and axis say little."]}, "run_times": {"this_property": ["r²SCAN single point with electric field gradients (42 atoms, 96 k-points): 22 s on 16 vCPUs (AMD EPYC).", "r²SCAN single point (42 atoms, 96 k-points): 35 s on 16 vCPUs (AMD EPYC).", "Together these used 15 vCPU-minutes."]}}